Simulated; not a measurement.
{"formula": "ThRu", "space_group": "Cmcm", "property": "optical response and colour of a metal", "method": {"name": "r²SCAN", "program": "dft", "known_error": "In our tests on 21 metals, its reflectance near 633 nm missed the measured one by 4 percentage points in the median, but by 19 to 28 in copper, TiN and AuAl₂, and in an earlier test by 38 in VN."}, "notes": ["The spectrum is that of independent particles, without local fields or spin–orbit coupling. The free electrons' damping isn't calculated, but taken as 0.1 eV. The transitions between bands are smeared by 0.1 eV, and their lifetimes, which would smooth peaks and dips, are left out.", "A reflectance is a flat surface's at normal incidence, and the colour is that of its mirror reflection in daylight. They and ε are means over polarisations. The film is free-standing and has that mean ε, and the sunlight is AM1.5G. The sphere is far smaller than the wavelength, and a value for a range is a mean over photon energy.", "The lowest plasmon is taken as the first energy at which ε₁ rises through zero with an ε₂ under 2, or under 5 if that zero is sharp. The strongest peak of energy loss can lie far higher. Over 8 eV ε₁ often grazes zero, so the plasmon can be many eV wide, and another zero could have counted. Its energy hasn't been tested against measurement."], "values": {"unscreened_plasma_energy_of_free_electrons_eV": 4.27, "least_unscreened_plasma_energy_over_polarisations_eV": 2.63, "polarisation_of_plasmon_and_onset": "along c", "lowest_plasmon_eV": 13.24, "interband_onset_eV": null, "reflectance_percent": {"450 nm": 57, "550 nm": 59, "633 nm": 59, "650 nm": 60}, "permittivity_at_633_nm": {"ε1": 1.9, "ε2": 27}, "interband_ε2": {"0.5 eV": 81, "0.75 eV": 66, "1 eV": 50, "1.25 eV": 41, "1.5 eV": 34, "2 eV": 27, "3 eV": 23, "5 eV": 13}, "colour_CIELAB": {"L*": 81, "a*": 0, "b*": 1, "C*": 1}, "sunlight_absorbed_by_an_opaque_piece_percent": 38, "daylight_through_a_10_nm_film_percent": 16, "width_of_hyperbolic_range_eV": 0.0, "absorption_of_a_small_sphere_in_water_um2_per_um3": {"400 to 700 nm": 9.8, "700 to 1350 nm": 3.3}, "mean_interband_ε2_from_800_to_2500_nm": 52}, "structure": {"cell": {"a": 3.852, "b": 11.773, "c": 3.936}, "sites": [["Th", "4c", 0, 0.136, 0.25], ["Ru", "4c", 0, 0.4073, 0.25]], "relaxed_in": "r²SCAN", "starting_structure": "a calculated one from the Materials Project"}, "ground_state": {"method": "r²SCAN", "program": "dft", "energy_above_hull_meV_per_atom": 0, "magnetic_order": "none"}, "notes_on_the_results": {"notes": ["The free electrons' plasma energy is 4.27 eV (4.9 along a, 2.6 along b and 4.9 along c). The plasmon is given for light polarised along c, where the crystal conducts best. With the transitions between bands, the lowest plasmon lies at 13.24 eV, where that polarisation's ε₁ rises through zero and ε₂, with the free electrons' part, is 0.62.", "For light polarised along c, the ε₂ of the transitions between bands is already over 1 at 0.3 eV, the lowest energy that is looked at, so no onset is given. A clear window, in which it stays under 1 just above the plasmon, is looked for only where the plasmon lies under 5 eV.", "At 633 nm, by axis, ε is −0.79 + 34i along a, 15 + 24i along b and −8.8 + 23i along c. Depending on the polarisation, it reflects 62% along a, 52% along b and 64% along c, a contrast of 12 points.", "The absorption of a small sphere of it in water has no strong, clear peak between 0.5 and 5 eV, but rises to 40 μm² per μm³ by 5 eV. The sphere's plasmon needs ε₁ near −3.5 and a small ε₂.", "From 0.41 eV to 3.08 eV, ε₁ is negative for one polarisation and positive for another. But to count as hyperbolic it has to be larger in size than ε₂ in both, and no such range is 0.05 eV wide. Within that stretch it comes nearest at 1.72 eV, where ε is −4.8 + 38i along a, 17 + 23i along b and −17 + 29i along c."]}, "run_times": {"this_property": ["r²SCAN single point with independent-particle optics (4 atoms, 672 k-points, 60 empty bands): 11 min on 4 vCPUs (AMD EPYC)."]}}